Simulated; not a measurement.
{"formula": "KPbCeCl6", "space_group": "P-31c", "property": "magnetic ordering temperature, exchange couplings and magnons", "method": {"name": "r²SCAN+U (U = 1 eV on Ce) fit to collinear orders' energies, with a classical Monte Carlo", "program": "The DFT code and UppASD 6.0.2", "known_error": "Our tests had too few crystals with such spins to give its error."}, "notes": ["These values belong to the calculated collinear order, which may well not be the real one, and another order would have others.", "The couplings are from the energies of collinear orders, with the relaxed crystal held. 9 runs were made, in cells of up to 36 atoms. The k-meshes have 9 to 18 points.", "The remaining notes are on the crystal's structure and ground state.", "In our tests on UO₂, CeO₂ and CeF₃, the gap in r²SCAN+U was about 1 to 3 eV too narrow (against the measured gaps in Chen and Kaltsoyannis, J. Phys. Chem. C 126, 11426, 2022; Lukens et al., Chemical Science, 2023; and Itoh et al., Journal of Luminescence, 2009).", "r²SCAN+U can choose the wrong magnetic order, or give one to a crystal that really has none."], "caution": "Some of these results are doubtful; see the notes after them.", "values": {"curie_temperature_K": null}, "structure": {"cell": {"a": 7.428, "c": 12.988}, "sites": [["K", "2b", 0, 0, 0], ["Pb", "2c", "1/3", "2/3", 0.25], ["Ce", "2d", "2/3", "1/3", 0.25], ["Cl", "12i", 0.0127, 0.3661, 0.6316]], "relaxed_in": "r²SCAN+U (U = 1 eV on Ce)", "starting_structure": "a calculated one from the Alexandria database"}, "ground_state": {"method": "r²SCAN+U", "program": "dft", "energy_above_hull_meV_per_atom": 43, "magnetic_order": "ferromagnetic", "kind_of_order_is_decided_in_this_method": false}, "notes_on_the_results": {"notes": ["The fit is too poor for any of the figures below to be given as a value. Such a misfit comes from couplings of more than two spins, from orbitals that are filled differently in different orders, or from longer couplings than could be fitted.", "They are fitted to E = −Σ J e·e over pairs of unit vectors, so a positive J favours parallel spins. There are 2 couplings, out to 7.8 Å, which take in those of longer bonds. Of the couplings, 1 is too small to tell from none, and taken as none. The fit misses the energies by 0.00 meV per spin, where those energies span 0.00 meV per spin. The spins are Ce 1.0 μB, by the orders' net moments. Spin–orbit coupling is left out, and the functional describes the f moments of Ce badly, so what follows may be far from the truth.", "No coupling reaches 0.01 meV, so its spins are as good as free, and there are no values.", "The remaining notes are on the crystal's structure and ground state.", "The magnetic order is undecided, since the lowest states are too close to rank with confidence. The spins lie 7.4 Å or more apart and hardly couple, so they would be paramagnetic at all but the lowest temperatures."]}, "run_times": {"this_property": ["r²SCAN+U single point, 2 runs (18 atoms, 18 k-points, spin-polarised): 44 to 64 s each on 4 vCPUs (Intel Xeon).", "r²SCAN+U single point, 7 runs (36 atoms, spin-polarised): from 26 s (9 k-points) to 67 s (12 k-points) on 16 vCPUs (Intel Xeon), summing to 4.3 min.", "Together these used 77 vCPU-minutes."]}}